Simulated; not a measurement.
{"formula": "BaMg11Ag", "space_group": "C2/m", "property": "optical response and colour of a metal", "method": {"name": "r²SCAN", "program": "dft", "known_error": "In our tests on 21 metals, its reflectance near 633 nm missed the measured one by 4 percentage points in the median, but by 19 to 28 in copper, TiN and AuAl₂, and in an earlier test by 38 in VN."}, "notes": ["The spectrum is that of independent particles, without local fields or spin–orbit coupling. The free electrons' damping isn't calculated, but taken as 0.1 eV. The transitions between bands are smeared by 0.1 eV, and their lifetimes, which would smooth peaks and dips, are left out.", "A reflectance is a flat surface's at normal incidence, and the colour is that of its mirror reflection in daylight. They and ε are means over polarisations. The film is free-standing and has that mean ε, and the sunlight is AM1.5G. The sphere is far smaller than the wavelength, and a value for a range is a mean over photon energy.", "The lowest plasmon is taken as the first energy at which ε₁ rises through zero with an ε₂ under 2, or under 5 if that zero is sharp. The strongest peak of energy loss can lie far higher. Over 8 eV ε₁ often grazes zero, so the plasmon can be many eV wide, and another zero could have counted. Its energy hasn't been tested against measurement."], "values": {"unscreened_plasma_energy_of_free_electrons_eV": 4.2, "least_unscreened_plasma_energy_over_polarisations_eV": 3.71, "polarisation_of_plasmon_and_onset": "in the direction in which the crystal conducts best", "lowest_plasmon_eV": 10.1, "interband_onset_eV": null, "reflectance_percent": {"450 nm": 80, "550 nm": 80, "633 nm": 80, "650 nm": 80}, "permittivity_at_633_nm": {"ε1": -23, "ε2": 16}, "interband_ε2": {"0.5 eV": 134, "0.75 eV": 74, "1 eV": 42, "1.25 eV": 41, "1.5 eV": 35, "2 eV": 15, "3 eV": 4.8, "5 eV": 1.2}, "plasmonic_quality_−ε1/ε2_at_633_nm": 1.4, "colour_CIELAB": {"L*": 92, "a*": 0, "b*": 0, "C*": 0}, "sunlight_absorbed_by_an_opaque_piece_percent": 20, "daylight_through_a_10_nm_film_percent": 24, "width_of_hyperbolic_range_eV": 0.0, "absorption_of_a_small_sphere_in_water_um2_per_um3": {"400 to 700 nm": 11, "700 to 1350 nm": 2.7}, "mean_interband_ε2_from_800_to_2500_nm": 58}, "structure": {"cell": {"a": 5.79, "b": 14.86, "c": 7.871, "beta": 109.71}, "sites": [["Ba", "2a", 0, 0, 0], ["Mg", "2c", 0, 0, 0.5], ["Mg", "4e", 0.25, 0.25, 0], ["Mg", "8j", 0.1015, 0.3915, 0.2297], ["Mg", "8j", 0.1746, 0.176, 0.3597], ["Ag", "2d", 0, 0.5, 0.5]], "relaxed_in": "r²SCAN", "starting_structure": "a calculated one from the Alexandria database"}, "ground_state": {"method": "r²SCAN", "program": "dft", "energy_above_hull_meV_per_atom": 17, "magnetic_order": "none"}, "notes_on_the_results": {"notes": ["The free electrons' plasma energy is 4.20 eV (4.8 at 8° from a, 4.0 nearly perpendicular to the ab plane and 3.7 along b). The plasmon is given for light polarised in the direction in which the crystal conducts best. With the transitions between bands, the lowest plasmon lies at 10.10 eV, where that polarisation's ε₁ rises through zero and ε₂, with the free electrons' part, is 0.23.", "For light polarised in the direction in which the crystal conducts best, the ε₂ of the transitions between bands is already over 1 at 0.3 eV, the lowest energy that is looked at, so no onset is given. A clear window, in which it stays under 1 just above the plasmon, is looked for only where the plasmon lies under 5 eV.", "The absorption of a small sphere of it in water has no strong, clear peak between 0.5 and 5 eV, but rises to 443 μm² per μm³ by 5 eV. The sphere's plasmon needs ε₁ near −3.5 and a small ε₂."]}, "run_times": {"this_property": ["r²SCAN single point with independent-particle optics (13 atoms, 240 k-points, 94 empty bands, k·p interpolation between the k-points): 18 min on 16 vCPUs (AMD EPYC)."]}}